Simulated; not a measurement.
{"what": "The least recoil energy that knocks HfF off a surface, as in sputtering and in the ion step of plasma atomic layer etching", "surface": "fluorinated monoclinic HfO₂(001), with 7.6 bridging F per nm²", "kick": "It's given to the group HfF, led by its Hf, with ligands that it shared with its neighbours, along the outward normal. All its atoms get the same velocity, whereas a real collision usually hits one. Of a recoil of the Hf alone, only 90% would be the motion of the group as a whole, so its threshold could be quite different.", "series": "Other records change the material, its ending, the modifier, its coverage, the kicked atoms or the angle.", "method": "Born–Oppenheimer molecular dynamics in plane-wave PAW DFT, with r²SCAN in VASP, a cutoff of 400 eV and no dipole correction. It has Γ alone, Gaussian smearing of 0.08 eV, whose free energy it follows, and the PAW files F, Hf_pv and O.", "search": "The kicked atoms are given one common velocity, and the rest start still, at 0 K. Velocity Verlet moves them on VASP's forces, with no thermostat and a time step that keeps each move under about 0.1 Å. As bonds stretch, the electrons are solved again from spin-polarised starts, and a lower state is taken. A trial near the threshold then goes back to about where that state became the lower. The energy that it still gains is added to the outward motion of the kicked atoms and their ligands. A trial ends once the leading atom has turned back, or has come clear, with whatever it carries, by 2.5 Å more than the covalent radii's sum and at least 4 Å, or by 0.8 Å less once it's over the whole slab and pulled by under 0.2 eV/Å. One that does neither in 1.6 ps or 700 steps, or that nears the slab's next image, counts as not leaving. One that is clear counts as leaving if it has energy to spare. That is its kinetic energy along the normal, less the binding that remains and the numerical drift of the total energy, of which a hot molecule, or one with atoms that weren't kicked, is charged only its rise's share. The binding comes from the slab and the fragment calculated apart, each neutral and as it stands. Kicks are tried until one that takes it off and one that doesn't lie within 6%. That assumes that a stronger kick never does less, which can fail where the atom runs into others or can take them with it. Where that seemed likely, a weaker kick was tried too.", "limits": "This is one site and one direction, and counts only the first flight. What leaves is taken to be neutral, and the electrons stay in their lowest state that was found. Their total spin is free to change, which a real flight may be too quick for, and would then cost more. There are no vibrations, which would spread the threshold, and no spin–orbit coupling, which would lower it for a heavy open-shell atom. It isn't the ion energy at which sputtering begins, since an ion passes on only part of its energy, and that has to be turned outwards.", "check_against_measurements": "Three thresholds in r²SCAN were checked against electron-beam damage. A threshold's largest part is the energy to free an atom, which was checked by 24 elements' cohesive energies, without zero-point or spin–orbit terms. In r²SCAN those are a mean of 0.36 eV (6%) off, and the differences between elements 0.51 eV (25%), of which 94% have the right sign. The three thresholds meet the marks that were set beforehand, and those differences miss theirs, of 20%. Neither check has a surface of this sort, so it's unchecked.", "slab": "Hf₃₂F₁₆O₅₆, over 106 Å². The slab was cut from the bulk crystal, with 4 trilayers, of which the lowest is held. Water was split on it, at places that were sought with the learned potential PET-MAD and ranked in r²SCAN+rVV10, and each OH was then replaced by F. Its back has the same ending, which is held too. A form in which half of the F have changed places with O is lower by about 0.01 eV for each F. A search found a rearranged form of the unmodified surface that r²SCAN+rVV10 puts 0.20 eV a cell lower, which wasn't used. Its lattice is r²SCAN+rVV10's, from our DFT code. Its free atoms were relaxed in r²SCAN in VASP, to a largest force of 0.04 eV/Å.", "threshold_in_r²SCAN": {"eV": 14.0, "between_eV": [13.52, 14.26], "found": "where the spare energy vanishes, by interpolation", "the_Hf_leaves_just_above_it_as": "HfF₂O"}, "the_kicked_atoms": {"about": "In r²SCAN, before the kick. Bonds are judged by distance, up to 1.25 times the covalent radii's sum, but none is counted between a compound's cations, and only one for an H on a non-metal. Bader's charges scatter by about 0.1 e between like atoms.", "kicked_mass_Da": 197.5, "depth_of_the_Hf_under_the_highest_atom_Å": 1.13, "bonds_to_the_rest_Å": {"Hf–O": [1.92, 2.03, 2.1, 2.15], "Hf–F": [2.12], "F–Hf": [2.12]}, "bonds_within_the_group_Å": {"Hf–F": [2.08]}, "in_the_way": "Going straight, a kicked Hf would pass 1.69 Å from O 98. They're 1.92 Å apart at rest, and their covalent radii sum to 2.41. That atom is carried off too.", "Bader_charges_e": {"the_kicked_Hf": 2.63, "the_whole_group": 1.9, "mean_of_the_atoms_that_hold_it": {"F": -0.76, "Hf": 2.66, "O": -1.28}}, "the_slab's_gap_on_these_k_points_eV": 4.82}, "frozen_removal_energy": {"about": "The energy to take the kicked atoms far away with every atom frozen, theirs and the slab's, as single points on the r²SCAN structure. The slab and the free atoms are each neutral, and each the lowest that a few starting spins led to. The other methods start from r²SCAN's electronic states, and only rVV10 has long-range dispersion. Nothing relaxes, so it's more than a desorption energy.", "eV": {"r²SCAN": 20.68, "r²SCAN+rVV10": 21.08, "PBEsol": 20.73, "RPBE": 18.03, "HSE06": 20.53}, "the_methods": "agree that it costs energy", "spread_eV": 3.05, "spread_%_of_r²SCAN's": 14.7, "moments_in_r²SCAN_μB": {"free HfF": 1, "the slab that is left": 3.0}}, "trials_in_r²SCAN": [{"kick_eV": 13.52, "outcome": "HfF₂O comes clear, but would fall back", "after_fs": 423, "steps_calculated": 148, "highest_rise_of_the_group's_centre_Å": 3.98, "binding_that_remains_eV": 0.31, "spare_eV": -0.56, "drift_of_the_total_energy_%_of_the_kick": 7.1}, {"kick_eV": 14.26, "outcome": "HfF₂O leaves", "after_fs": 282, "steps_calculated": 100, "highest_rise_of_the_group's_centre_Å": 4.25, "kinetic_energy_along_the_normal_eV": 0.84, "binding_that_remains_eV": 0.26, "spare_eV": 0.26, "drift_of_the_total_energy_%_of_the_kick": 4.8}, {"kick_eV": 17.55, "outcome": "HfF₂O leaves", "after_fs": 173, "steps_calculated": 68, "highest_rise_of_the_group's_centre_Å": 4.31, "kinetic_energy_along_the_normal_eV": 4.07, "binding_that_remains_eV": 0.27, "spare_eV": 3.53, "drift_of_the_total_energy_%_of_the_kick": 2.3}, {"kick_eV": 29.25, "outcome": "HfF₂O leaves", "after_fs": 116, "steps_calculated": 66, "highest_rise_of_the_group's_centre_Å": 4.77, "kinetic_energy_along_the_normal_eV": 14.92, "binding_that_remains_eV": 0.25, "spare_eV": 14.42, "drift_of_the_total_energy_%_of_the_kick": 1.0}], "the_slowest_flight_that_left": {"about": "In r²SCAN, after the kick of 14.26 eV. The rise, the kinetic energy and the pull are along the normal, for the centre of mass of the kicked atoms with any ligands that hung on them, less any that have broken away. Their moment is that within the PAW spheres, which hold only part of it.", "columns": ["fs", "rise_Å", "kinetic_energy_eV", "the_cell's_potential_energy_eV", "pull_back_eV_per_Å", "moment_μB"], "rows": [[15.18, 0.55, 11.84, 1.94, 6.07, 0.0], [31.57, 1.07, 9.03, 3.94, 4.68, 0.0], [49.51, 1.57, 6.86, 5.93, 4.3, 0.0], [69.26, 2.03, 4.47, 8.45, 6.26, 0.0], [98.45, 2.52, 1.97, 9.51, 2.4, 0.0], [137.65, 3.03, 1.58, 9.58, 1.35, 0.0], [184.87, 3.52, 1.05, 9.96, 2.12, 0.0], [247.78, 4.01, 0.56, 10.41, -0.35, 0.0]], "hardest_pull_eV_per_Å": 6.47, "at_a_rise_of_Å": 2.15, "as_HfF₂O_comes_clear": {"angle_from_the_normal_deg": 16, "kinetic_energy_of_its_sideways_motion_eV": 0.07, "kinetic_energy_of_its_rotation_and_vibration_eV": 0.94, "kinetic_energy_of_the_slab_eV": 2.55, "largest_move_of_an_atom_of_the_slab_Å": 0.83}}, "tests_of_the_method": {"The frozen removal energy in r²SCAN on a shifted 2×2 mesh": {"eV": 20.72, "difference_eV": 0.04, "difference_%": 0.2}}, "structure": {"about": "In Å, with atoms counted from 0.", "cell": [[10.179, 0.0, 0.0], [0.0, 10.368, 0.0], [0.0, 0.0, 24.4]], "symbols": ["F", "F", "F", "F", "O", "O", "O", "O", "F", "F", "F", "F", "Hf", "Hf", "Hf", "Hf", "Hf", "Hf", "Hf", "Hf", "O", "O", "O", "O", "O", "O", "O", "O", "O", "O", "O", "O", "O", "O", "O", "O", "Hf", "Hf", "Hf", "Hf", "Hf", "Hf", "Hf", "Hf", "O", "O", "O", "O", "O", "O", "O", "O", "O", "O", "O", "O", "O", "O", "O", "O", "Hf", "Hf", "Hf", "Hf", "Hf", "Hf", "Hf", "Hf", "O", "O", "O", "O", "O", "O", "O", "O", "O", "O", "O", "O", "O", "O", "O", "O", "Hf", "Hf", "Hf", "Hf", "Hf", "Hf", "Hf", "Hf", "F", "F", "F", "F", "O", "O", "O", "O", "F", "F", "F", "F"], "positions": [[4.031, 1.17, 2.0], [4.032, 6.354, 2.0], [9.121, 1.17, 2.0], [9.121, 6.354, 2.0], [4.256, 8.927, 2.235], [9.346, 8.927, 2.235], [4.256, 3.742, 2.235], [9.346, 3.743, 2.235], [6.488, 6.151, 2.609], [6.487, 0.966, 2.609], [1.398, 0.966, 2.609], [1.398, 6.151, 2.609], [8.123, 10.096, 3.149], [8.124, 4.912, 3.149], [3.034, 10.096, 3.149], [3.034, 4.912, 3.149], [0.0, 7.572, 3.374], [0.001, 2.387, 3.374], [5.09, 7.572, 3.374], [5.09, 2.387, 3.374], [6.765, 3.53, 3.748], [1.676, 8.714, 3.748], [1.676, 3.53, 3.748], [6.765, 8.714, 3.748], [8.695, 6.424, 4.466], [3.606, 1.24, 4.466], [8.695, 1.24, 4.466], [3.606, 6.424, 4.466], [9.116, 9.081, 4.772], [4.026, 9.08, 4.772], [9.116, 3.896, 4.772], [4.026, 3.896, 4.772], [5.937, 6.788, 5.261], [5.937, 1.603, 5.261], [0.847, 6.788, 5.261], [0.847, 1.603, 5.261], [2.455, 2.775, 5.661], [2.455, 7.959, 5.66], [7.545, 2.775, 5.66], [7.545, 7.959, 5.66], [9.798, 5.414, 6.113], [9.798, 0.23, 6.113], [4.709, 5.414, 6.113], [4.709, 0.23, 6.113], [1.268, 4.217, 6.449], [6.357, 4.217, 6.449], [1.268, 9.401, 6.449], [6.357, 9.401, 6.449], [8.232, 6.509, 7.042], [8.232, 1.325, 7.043], [3.143, 6.509, 7.043], [3.143, 1.325, 7.043], [3.614, 3.846, 7.347], [3.614, 9.03, 7.347], [8.704, 3.846, 7.347], [8.704, 9.03, 7.347], [0.397, 0.952, 7.949], [5.487, 0.952, 7.949], [5.487, 6.136, 7.949], [0.397, 6.136, 7.949], [2.049, 4.94, 8.28], [2.049, 10.124, 8.28], [7.139, 4.939, 8.28], [7.139, 10.124, 8.28], [9.386, 7.585, 8.732], [9.386, 2.401, 8.732], [4.297, 7.585, 8.732], [4.297, 2.401, 8.732], [0.824, 8.743, 9.12], [0.824, 3.559, 9.12], [5.914, 8.743, 9.12], [5.913, 3.559, 9.12], [2.722, 6.458, 9.623], [7.812, 6.458, 9.623], [2.722, 1.273, 9.623], [7.812, 1.274, 9.623], [3.157, 9.112, 9.92], [8.246, 3.928, 9.92], [3.157, 3.928, 9.92], [8.246, 9.112, 9.92], [5.063, 1.662, 10.661], [10.152, 1.663, 10.661], [10.153, 6.847, 10.661], [5.063, 6.847, 10.661], [6.748, 7.967, 11.01], [6.748, 2.783, 11.01], [1.659, 7.967, 11.01], [1.658, 2.783, 11.01], [3.708, 0.272, 11.246], [3.708, 5.456, 11.246], [8.798, 0.272, 11.246], [8.797, 5.456, 11.246], [0.27, 4.223, 11.743], [5.36, 9.408, 11.744], [0.27, 9.407, 11.743], [5.36, 4.223, 11.743], [2.487, 6.626, 12.159], [7.577, 6.626, 12.158], [2.487, 1.442, 12.158], [7.577, 1.441, 12.158], [7.804, 9.194, 12.373], [7.804, 4.01, 12.373], [2.715, 9.194, 12.372], [2.714, 4.01, 12.373]], "held_atoms": [0, 1, 2, 3, 4, 5, 6, 7, 8, 9, 10, 11, 12, 13, 14, 15, 16, 17, 18, 19, 20, 21, 22, 23, 24, 25, 26, 27], "kicked_atoms": [88, 102], "direction_of_the_kick": [0, 0, 1], "moves_of_over_0.2_Å_by_the_end_of_the_trial_at_14.26_eV": {"Hf 66": [-0.14, 0.1, 0.19], "Hf 67": [0.05, -0.14, 0.25], "O 69": [-0.14, 0.09, 0.13], "O 74": [-0.14, 0.11, 0.1], "O 75": [-0.06, -0.1, 0.17], "O 76": [-0.16, -0.2, 0.04], "O 77": [0.17, -0.14, 0.2], "O 80": [0.07, 0.25, 0.08], "O 81": [0.02, -0.09, 0.18], "O 82": [0.15, -0.24, -0.09], "O 83": [-0.03, 0.06, 0.22], "Hf 84": [0.09, -0.3, -0.1], "Hf 87": [-0.08, -0.01, -0.22], "Hf 88": [0.35, 0.16, 4.23], "Hf 91": [0.24, -0.12, 0.17], "F 92": [0.1, -0.14, 0.24], "F 93": [-1.38, -0.25, 4.45], "F 94": [0.01, -0.13, 0.17], "F 95": [0.1, 0.2, 0.03], "O 97": [0.34, 0.06, 0.08], "O 98": [0.18, -0.48, 2.46], "O 99": [0.16, 0.18, 0.16], "F 100": [-0.76, 0.21, -0.27], "F 101": [-0.16, 0.16, 0.06], "F 102": [2.12, 2.96, 4.49], "F 103": [0.15, -0.44, -0.06]}}, "run_times": ["r²SCAN relaxation in VASP (104 atoms): 489 s on 32 vCPUs (AMD EPYC).", "single point in VASP (r²SCAN), 8 runs (100 to 104 atoms): 113 to 1,383 s each on 32 vCPUs (AMD EPYC, Intel Xeon).", "single points of a free atom or molecule in VASP, in several spin states (r²SCAN), 5 runs (2 to 4 atoms): 141 to 277 s each on 16 vCPUs (AMD EPYC, Intel Xeon).", "a leg of a r²SCAN trajectory in VASP, 8 runs (104 atoms): 201 to 4,566 s each on 32 vCPUs (AMD EPYC, Intel Xeon).", "single points in VASP (r²SCAN, r²SCAN+rVV10, PBEsol, RPBE), 2 runs (102 to 104 atoms): 178 to 643 s each on 32 vCPUs (AMD EPYC, Intel Xeon).", "single points of a free atom or molecule in VASP, in several spin states (r²SCAN, r²SCAN+rVV10, PBEsol, RPBE) (2 atoms): 235 s on 16 vCPUs (AMD EPYC).", "r²SCAN single point in VASP, with Bader's charges by critic2 (104 atoms): 116 s on 32 vCPUs (AMD EPYC).", "single points in VASP (r²SCAN, HSE06), 2 runs (102 to 104 atoms): 668 to 1,783 s each on 32 vCPUs (AMD EPYC).", "single points of a free atom or molecule in VASP, in several spin states (r²SCAN, HSE06) (2 atoms): 206 s on 16 vCPUs (AMD EPYC)."]}